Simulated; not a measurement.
{"formula": "TiB2", "space_group": "P6/mmm", "property": "relaxed structure and ground state", "method": {"name": "r²SCAN+rVV10", "program": "dft", "in_general": "The crystal is relaxed with density functional theory in a plane-wave PAW code, using r²SCAN+rVV10, with spin. That is r²SCAN, a meta-GGA functional, with the nonlocal rVV10 term for dispersion forces. DFT starts from a learned potential's guess (PET-MAD or PET-OMat) where that lies near the starting structure, and from the starting structure too where the guess goes far. A few collinear magnetic orders are tried wherever a moment survives, and the relaxation keeps the starting symmetry unless such an order lowers it. All this is at 0 K, for perfectly ordered crystals, without zero-point energy, spin–orbit coupling or a Hubbard U."}, "structure": {"cell": {"a": 3.023, "c": 3.215}, "sites": [["Ti", "1a", 0, 0, 0], ["B", "2d", "1/3", "2/3", 0.5]], "relaxed_in": "r²SCAN+rVV10", "starting_structure": "a measured one from the Crystallography Open Database", "before_relaxation": {"space_group": "P6/mmm", "cell": {"a": 3.029, "c": 3.228}, "sites": [["Ti", "1a", 0, 0, 0], ["B", "2d", "1/3", "2/3", 0.5]]}}, "values": {"volume_Å3_per_atom": 8.48, "density_g_per_cm3": 4.54, "formation_energy_eV_per_atom": -1.133, "cohesive_energy_eV_per_atom": 6.97, "band_gap_eV": 0.0, "magnetic_order": "none"}, "measured": ["Measured at an unlisted temperature: a = 3.029 Å and c = 3.228 Å (Möhr et al., Zeitschrift für anorganische und allgemeine Chemie, 1996; COD 2002799). The relaxed volume is 0.8% smaller."], "notes_on_the_results": {"notes": ["Relaxed TiB₂: space group P6/mmm, 3 atoms in the primitive cell, 8.48 Å³ per atom, 4.54 g/cm³", "Neighbours: Ti has 12 B at 2.37 Å and 8 Ti (6 at 3.02 and 2 at 3.22 Å). B has 3 B at 1.75 Å and 6 Ti at 2.37 Å.", "Formation energy: −1.133 eV per atom, from ω-Ti (space group P6/mmm, lower in r²SCAN+rVV10 than its usual form) and α-rhombohedral B (space group R-3m).", "Cohesive energy: 6.97 eV per atom, from free atoms. The elements' own are Ti 4.92, B 6.30. The calculated values leave out spin–orbit coupling.", "Magnetism: no moments. No lower state came from starting with parallel spins.", "Band gap (r²SCAN+rVV10): none, so it is a metal. Its electrons could fill whole bands, but these overlap the next by at least 0.74 eV. The density of states at the Fermi level, averaged over about 0.1 eV, is 0.12 per eV per atom."]}, "run_times": {"this_calculation": ["r²SCAN+rVV10 single point, 4 runs (3 atoms): from 2 s (1,584 k-points, light settings) to 4 s (1,584 k-points, spin-polarised, light settings) on 4 vCPUs (AMD EPYC), summing to 11 s.", "r²SCAN+rVV10 relaxation (3 atoms, 12×12×12 k-mesh, 4 steps): 7 s on 4 vCPUs (Intel Xeon).", "r²SCAN+rVV10 relaxation (3 atoms, 10,164 k-points, 5 steps): 8 s on 16 vCPUs (AMD EPYC).", "r²SCAN+rVV10 single point with band energies (3 atoms, 2,028 k-points, bands at 580 k-points): 3 s on 4 vCPUs (AMD EPYC).", "Together these used 3.5 vCPU-minutes."]}}